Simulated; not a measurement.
{"formula": "GeBr2F10", "space_group": "P2_1/c", "property": "Bader charges", "method": {"name": "r²SCAN+rVV10, with Bader's analysis of the density", "program": "our DFT code", "known_error": "In our tests on over 100 crystals, our DFT code's and VASP's mean charges of an element differed by 0.01 e in the median, and by about 0.3 e at most, in perchlorates, where our DFT code's match a calculation with all the electrons."}, "notes": ["Sites are numbered by element in the order of the structure's list, and are given only where an element's atoms differ by 0.05 e or more.", "A Bader charge is not an oxidation state: in a salt it's usually smaller, and in an alloy it also counts how the atoms share the space.", "Our own script averages the atoms' charges, and gives any maximum of the density on a bond between two like atoms of a non-metal or metalloid to those atoms.", "The remaining notes are on the crystal's structure and ground state.", "The gap of a halide in r²SCAN+rVV10 is typically 25 to 35% too narrow, by our tests."], "structure": {"cell": {"a": 5.045, "b": 12.551, "c": 6.46, "beta": 115.41}, "sites": [["Ge", "2a", 0, 0, 0], ["Br", "4e", 0.317, 0.1374, 0.6628], ["F", "4e", 0.0104, 0.1823, 0.4226], ["F", "4e", -0.0093, 0.0403, 0.7229], ["F", "4e", 0.2873, 0.5979, 0.5358], ["F", "4e", 0.2692, 0.0951, 0.1425], ["F", "4e", 0.4469, 0.7141, 0.9101]], "relaxed_in": "r²SCAN+rVV10", "starting_structure": "a calculated one from the Materials Project"}, "values": {"mean_charges_e": {"Ge": 2.79, "Br": 1.63, "F": -0.61}, "charges_of_unlike_sites_e": {"F1": -0.48, "F2": -0.69, "F3": -0.67, "F4": -0.72, "F5": -0.48}, "mean_basin_volumes_Å3": {"Ge": 5.5, "Br": 18.3, "F": 14.2}}, "ground_state": {"method": "r²SCAN+rVV10", "program": "our DFT code", "energy_above_hull_meV_per_atom": 0, "magnetic_order": "none"}, "run_times": {"this_property": ["Our DFT code, r²SCAN+rVV10 single point with Bader charges (26 atoms, 96 k-points): 24 s on 16 vCPUs (AMD EPYC)."]}}